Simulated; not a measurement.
{"material": "amorphous B₀.₇In₀.₃O₁.₅ on GaN", "family": "amorphous insulators on GaN and silicon carbide", "design": {"channel": "GaN", "host": "B", "guest": "In", "share": 0.3, "nitrogen": 0}, "what": "band alignment of amorphous B₀.₇In₀.₃O₁.₅ on GaN(0001)", "method": "The line-up is the mean of 10 stacks in r²SCAN, and the insulator's edges are the median of 6 vibrating cells in dielectric-dependent PBE0. All were quenched with the learned potential PET-MAD. The channel's edges are HSE06's, with spin–orbit coupling. The code is our DFT code, but for the channel's lattice and spin–orbit shift and the permittivity, which are VASP's. The interfaces are abrupt, with no interlayer. A stack has a gap if r²SCAN gives it over 0.3 eV at its one k-point. The others are averaged in, and the barriers are unsound if they are the majority. The optical permittivity is from r²SCAN in VASP.", "check_against_measurements": {"summary": "Barriers for holes were compared with 18 photoemission values from three groups, mostly of simple oxides on GaN. A change of insulator within one group's values was 0.63 eV off, against 1.03 eV for predicting no change, but among the metal oxides alone it was hardly better than predicting no change. Barriers for electrons failed the same check (1.6 eV off, no better than no change), and oxynitrides, the interface's own dipole and the other properties are unchecked.", "properties": {"barrier for holes": {"bar": "missed, with an error in a change of 0.63 eV, where 0.5 was allowed and predicting no change gives 1.03", "least_change_taken_as_resolved": "0.65 eV"}}, "failed": {"barrier for electrons": "an error in a change of 1.63 eV, against a bar of 0.50 and 1.60 for predicting no change"}}, "known_limit": "Against 12 measured cases on GaN and SiC, ten of this method's conduction edges were within about 0.8 eV, as often high as low. MgO's was about 3 eV too low, and that of an oxide of Al and Ti 1.5 eV too high. So a change in the barrier for electrons between insulators was no better than predicting none.", "caveats": ["By our own rule, a cell is partly crystallised if its cations' strongest Bragg peak is over half a perfect crystal's. Glassy ones have 0.15 to 0.4 of it, and some lie between.", "The hybrid's gaps of these glasses can miss those of real films by about 2 eV either way. Silica's is 9.9 eV against a measured 8.9 (Afanas'ev and Stesmans, 2000), and MgO's barriers on GaN are 2.3 eV for holes and 0.1 for electrons, against a measured 1.2 and 2.8 (Supardan and colleagues, 2019)."], "percent_of_stacks_with_a_gap": 100.0, "channel_gap_ev": 3.154, "values": {"electron_barrier_ev": 1.15, "hole_barrier_ev": 2.043, "insulator_gap_ev": 6.347, "density_g_cm3": 3.433, "optical_permittivity": 2.627}, "standard_errors_of_sampling": {"electron_barrier_ev": 0.145, "hole_barrier_ev": 0.131, "insulator_gap_ev": 0.084, "density_g_cm3": 0.054, "optical_permittivity": 0.028}, "partly_crystallised_but_counted_with_the_rest": {"stacks": "0 of 10", "cells_of_the_glass": "0 of 6"}, "definitions": "The barrier for holes is the channel's valence edge less the insulator's, and that for electrons is the insulator's conduction edge less the channel's. By our own rule, the glass's valence edge passes over one filled level for every 20 anions, which in oxides usually puts it 0.2 to 0.7 eV under the highest, and with nitrogen can put it further. Its conduction edge passes over up to as many empty levels that are spread over fewer than ten atoms.", "run_times": ["r²SCAN and HSE06 on the channel's crystal in our DFT code (4 atoms): 11 s on 16 vCPUs (Intel Xeon).", "melt, quench and vibrations of the glass with PET-MAD, 6 runs (125 atoms): 3,829 to 4,090 s each on 4 vCPUs (AMD EPYC).", "r²SCAN relaxation of the glass in our DFT code, 6 runs (125 atoms): 178 to 746 s each on 16 vCPUs (AMD EPYC).", "levels of the glass in our DFT code, once with HSE06 and twice with dielectric-dependent PBE0, 6 runs (125 atoms): 218 to 425 s each on 16 vCPUs (AMD EPYC, Intel Xeon).", "melt and quench of the insulator on the channel with PET-MAD, 10 runs (312 atoms): 775 to 1,679 s each on 16 vCPUs (AMD EPYC, Intel Xeon).", "r²SCAN relaxation of the stack in our DFT code, 10 runs (402 atoms): 440 to 1,027 s each on 16 vCPUs (AMD EPYC, Intel Xeon)."]}